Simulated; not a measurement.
{"formula": "ZrFeCo", "space_group": "Imma", "property": "orbital make-up of the electronic states", "method": {"name": "r²SCAN, with Löwdin's projections of the states", "program": "our DFT code", "known_error": "In our tests on 61 crystals, our DFT code and VASP agreed within 0.05 eV on a centre and 1 point on a share nine times in ten, but another choice of orbitals often changes a share by 10 to 60% of itself, and typically moves a centre by 0.1 eV, or by 0.3 for an early metal's d and 0.7 for a metal's p."}, "notes": ["Our DFT code projects the states on free atoms' orbitals, made orthogonal by Löwdin's method, and our own script averages over energy, so counts and shares are approximate.", "A shell's centre is the mean energy of the middle 80% of its filled states, over all its element's atoms, and its marks are the means around their 10% and 90% points. Its count includes its share of the bonds, so a formally empty shell has one too.", "Energies are from the Fermi level, and states are counted down to −12 eV, or −17 for Zr 4d. A shell may have gaps between its marks, so its centre is a mean and needn't be a level. Weight in a distant band can pull a mark far out, and the centre too.", "Densities of states are of both spins, and are converged to about 5%, except beside narrow peaks and in dips. Those at the Fermi level are averaged over about 0.1 eV, so beside a steep edge they take in its tail.", "The rest of the states lies in shells that aren't named, such as most elements' outer s, or in no orbital, as between the atoms. Most metals' empty p shells aren't projected on, so their neighbours' counts and shares take in part of that weight.", "The remaining notes are on the crystal's structure and ground state.", "r²SCAN puts the magnetic metals Cr, Fe and Co too low in energy beside many of their compounds, so one that has been made can seem unstable, most of all where that element is among its competing phases.", "r²SCAN can give a metal moments that are too large, or that the real one lacks, and can choose the wrong order."], "values": {"filled_shells": {"Zr 4d": {"electrons_per_atom": 3.2, "centre_eV": -2.48, "lower_mark_eV": -4.6, "upper_mark_eV": -0.6}, "Fe 3d": {"electrons_per_atom": 6.7, "centre_eV": -2.82, "lower_mark_eV": -4.4, "upper_mark_eV": -1.1}, "Co 3d": {"electrons_per_atom": 7.8, "centre_eV": -2.35, "lower_mark_eV": -4.0, "upper_mark_eV": -0.9}}, "states_at_the_fermi_level_per_eV_per_atom": 0.73, "mean_states_per_eV_per_atom_in_ranges_from_the_fermi_level": {"−1.5 to 0 eV": 0.93, "−0.3 to 0 eV": 0.86, "0 to 0.3 eV": 0.89, "0 to 1.5 eV": 1.2}, "shares_at_the_fermi_level_percent": {"Zr 4d": 31, "Co 3d": 29, "Fe 3d": 23, "the rest": 17}, "states_at_the_fermi_level_per_eV_per_atom_of_its_element": {"Zr 4d": 0.67, "Fe 3d": 0.5, "Co 3d": 0.64}}, "structure": {"cell": {"a": 4.907, "b": 5.125, "c": 6.894}, "sites": [["Zr", "4e", 0, 0.25, 0.6227], ["Fe", "4c", 0.25, 0.25, 0.25], ["Co", "4a", 0, 0, 0]], "relaxed_in": "r²SCAN", "starting_structure": "a calculated one from the Materials Project"}, "ground_state": {"method": "r²SCAN", "program": "our DFT code", "energy_above_hull_meV_per_atom": 47, "magnetic_order": "ferrimagnetic"}, "notes_on_the_results": {"notes": ["Within 1.5 eV of the Fermi level the density of states, per eV and atom and averaged over about 0.1 eV, is highest (1.71) at +1.10 eV. It stays above half of that from +0.12 to +1.48 eV. Within 1.5 eV of the Fermi level it is lowest (0.52) at −0.70 eV."]}, "run_times": {"this_property": ["Our DFT code, r²SCAN single point with density of states (6 atoms, 9×9×9 k-mesh, 17×17×17 k-mesh for the density of states, spin-polarised): 43 s on 16 vCPUs (AMD EPYC)."]}}